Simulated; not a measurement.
{"formula": "Sr2WN3", "space_group": "C2/c", "property": "Bader charges", "method": {"name": "r²SCAN, with Bader's analysis of the density", "program": "our DFT code", "known_error": "In our tests on over 100 crystals, our DFT code's and VASP's mean charges of an element differed by 0.01 e in the median, and by about 0.3 e at most, in perchlorates, where our DFT code's match a calculation with all the electrons."}, "notes": ["Sites are numbered by element in the order of the structure's list, and are given only where an element's atoms differ by 0.05 e or more.", "A Bader charge is not an oxidation state: in a salt it's usually smaller, and in an alloy it also counts how the atoms share the space.", "Our own script averages the atoms' charges, and gives any maximum of the density on a bond between two like atoms of a non-metal or metalloid to those atoms.", "Electrons between the atoms, as in an electride, count as an atom's unless the density has a maximum there.", "The values leave out spin–orbit coupling."], "structure": {"cell": {"a": 5.6, "b": 11.315, "c": 12.586, "beta": 94.86}, "sites": [["Sr", "8f", 0.2252, 0.2019, 0.3542], ["Sr", "8f", 0.2369, 0.1128, 0.9275], ["W", "8f", 0.2175, 0.501, 0.3286], ["N", "4e", 0, 0.3808, 0.25], ["N", "4e", 0, 0.9934, 0.25], ["N", "8f", 0.2017, 0.3384, 0.8697], ["N", "8f", 0.2503, 0.0849, 0.5461]], "relaxed_in": "r²SCAN", "starting_structure": "a calculated one from the Alexandria database"}, "values": {"mean_charges_e": {"Sr": 1.48, "W": 1.95, "N": -1.63}, "charges_of_unlike_sites_e": {"N1": -1.65, "N2": -1.63, "N3": -1.67, "N4": -1.6}, "mean_basin_volumes_Å3": {"Sr": 17.5, "W": 13.7, "N": 16.9}}, "ground_state": {"method": "r²SCAN", "program": "our DFT code", "energy_above_hull_meV_per_atom": 78, "magnetic_order": "none"}, "notes_on_the_results": {"notes": ["The remaining notes are on the crystal's structure and ground state.", "Another structure of this formula, one built by analogy with a form of Sr₂CrN₃, in space group P-1, lies 46 meV per atom below the crystal."]}, "run_times": {"this_property": ["Our DFT code, r²SCAN single point with Bader charges (24 atoms, 240 k-points): 18 s on 16 vCPUs (AMD EPYC)."]}}